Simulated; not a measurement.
{"formula": "Mg3RhPt2", "space_group": "P4/mmm", "property": "relaxed structure and formation energy", "method": {"name": "r²SCAN", "program": "our DFT code", "known_error": "On alloys and other crystals with few anions or none in our tests, it missed measured formation enthalpies by 0.05 eV per atom and volumes by 1.5% on average. Its competing phases and elements may have used any of our builds. Put on one zero, their energies agreed within 0.13 meV per atom in nine of ten, but about one magnetic run in fifty ended in another state."}, "notes": ["The values with spin–orbit coupling rest on a further run, with no atom moved. All the others leave it out. In our tests on six compounds, our DFT code and VASP differed by 0.01 eV per atom on average in the coupling's effect on the formation energy.", "The hull is built from a list of measured and predicted phases of these elements, in the same method. Most of those were relaxed by a learned potential and then loosely by DFT, which in a few left the potential's cell as it was.", "In our tests the cohesive energies of 22 transition metals missed by 0.4 eV per atom on average, and a compound carries its elements' errors in proportion.", "The states at the Fermi level are averaged over about 0.1 eV.", "A label such as Mg1 counts that element's sites, in the structure's order.", "The formation energy is relative to hcp Mg, fcc Rh and fcc Pt."], "values": {"formation_energy_eV_per_atom": -0.774, "energy_above_hull_meV_per_atom": 25, "cohesive_energy_eV_per_atom": 4.43, "band_gap_eV": 0.0, "states_at_fermi_level_per_eV_per_atom": 0.26, "unenhanced_sommerfeld_coefficient_mJ_per_K2_per_mol_of_atoms": 0.62, "density_g_per_cm3": 10.36, "volume_Å3_per_atom": 15.12, "magnetic_order": "none", "formation_energy_with_spin_orbit_eV_per_atom": -0.746, "band_gap_with_spin_orbit_eV": 0.0, "states_at_fermi_level_with_spin_orbit_per_eV_per_atom": 0.25, "dimensions_of_bonding": 3, "is_polar": false, "nearest_neighbours_Å": {"Mg–Rh": 2.66, "Mg–Pt": 2.71}, "neighbours": {"Mg1": "8 Pt at 2.71 Å and 6 Mg (4 at 3.13 and 2 at 3.15 Å)", "Mg2": "4 Rh at 2.66 Å, 4 Pt at 2.72 Å and 6 Mg (1 at 2.97, 4 at 3.13 and 1 at 3.15 Å)", "Rh": "8 Mg at 2.66 Å, 2 Pt at 3.07 Å and 4 Rh at 3.13 Å", "Pt": "8 Mg (4 at 2.71 and 4 at 2.72 Å), 1 Rh at 3.07 Å and 5 Pt at 3.13 Å"}, "lowest_mixture_of_other_formulas": [{"formula": "Mg2RhPt", "space_group": "Fm-3m", "share_of_atoms": 0.667, "formation_energy_eV_per_atom": -0.736, "structure_is_from": "the Materials Project"}, {"formula": "MgPt", "space_group": "P4/mmm", "share_of_atoms": 0.333, "formation_energy_eV_per_atom": -0.912, "structure_is_by_analogy": true}], "energy_above_that_mixture_meV_per_atom": 21}, "structure": {"cell": {"a": 3.127, "c": 9.276}, "sites": [["Mg", "1a", 0, 0, 0], ["Mg", "2g", 0, 0, 0.3398], ["Rh", "1d", 0.5, 0.5, 0.5], ["Pt", "2h", 0.5, 0.5, 0.1688]], "relaxed_in": "r²SCAN", "before_relaxation": {"source": "a calculated one from the Alexandria database", "space_group": "P4/mmm", "cell": {"a": 2.991, "c": 10.52}, "sites": [["Mg", "1a", 0, 0, 0], ["Mg", "2g", 0, 0, 0.3387], ["Rh", "1d", 0.5, 0.5, 0.5], ["Pt", "2h", 0.5, 0.5, 0.1693]]}}, "notes_on_the_results": {"notes": ["DFT reaches this structure both by itself and after a learned potential has taken the relaxation's first steps. No distortion of lower symmetry was looked for, except any that an order of spins or orbitals brings, so the crystal may be unstable against one.", "The crystal lies 25 meV per atom above another structure of this formula, one built by analogy with a form of Li₂Mg₃Rh, in space group P-3m1. That structure has a formation energy of −0.799 eV per atom and 15.1 Å³ per atom, and is listed with 12 atoms in its primitive cell. On its own mesh of k-points, that structure's gap is zero in r²SCAN.", "No lower state came from starting with parallel or opposed spins."]}, "run_times": {"relaxation_and_ground_state": ["The learned potential PET-MAD, first guess at the structure, which DFT may not use (6 atoms): 14 s on 4 vCPUs (AMD EPYC).", "Our DFT code, r²SCAN single point, 13 runs: from 8 s (6 atoms, 128 k-points, spin-polarised) to 77 s (12 atoms, 200 k-points, spin-polarised, light settings) on 4 vCPUs (Intel Xeon), summing to 4.5 min.", "Our DFT code, r²SCAN relaxation, 3 runs (6 atoms): from 7 s (144 k-points, 4 steps) to 12 s (392 k-points, 5 steps) on 4 vCPUs (Intel Xeon), summing to 29 s.", "Our DFT code, r²SCAN relaxation (6 atoms, 968 k-points, 4 steps): 7 s on 16 vCPUs (Intel Xeon).", "Our DFT code, r²SCAN single point with band energies (6 atoms, 486 k-points, bands at 234 k-points): 53 s on 4 vCPUs (Intel Xeon).", "Our DFT code, r²SCAN single point with density of states (6 atoms, 200 k-points, 1,600-point k-mesh for the density of states): 10 s on 4 vCPUs (Intel Xeon).", "Our DFT code, r²SCAN+SOC single point with density of states (6 atoms, 200 k-points, 1,600-point k-mesh for the density of states): 23 s on 16 vCPUs (Intel Xeon).", "Together these used 33 vCPU-minutes."]}}